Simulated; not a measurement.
{"formula": "Mo3P2", "space_group": "Pnma", "property": "electric field gradients and quadrupole couplings", "method": {"name": "r²SCAN", "program": "dft", "known_error": "In our tests on 74 crystals, 83 quadrupole couplings of various elements lay typically 10% from the measured ones, and within 25% four times in five, though small ones can be far off."}, "notes": ["The gradients are for atoms at rest. Vzz is the tensor's principal value of largest size. A coupling is the size of eQVzz/h, for the isotope's tabulated quadrupole moment Q (Stone, IAEA, INDC(NDS)-0833, 2021). A site's number counts its element's sites in the structure's order."], "caution": "Some of these results are doubtful; see the notes after them.", "values": {"sites": {"Mo1": {"Vzz_1e21_V_per_m2": -7.45, "asymmetry": 0.35, "Vzz_axis": "towards a neighbouring P", "isotope": "95Mo", "quadrupole_coupling_size_MHz": 3.96, "highest_NQR_line_MHz": 1.16}, "Mo2": {"Vzz_1e21_V_per_m2": -5.83, "asymmetry": 0.16, "Vzz_axis": "towards a neighbouring P", "isotope": "95Mo", "quadrupole_coupling_size_MHz": 3.1, "highest_NQR_line_MHz": 0.925}, "Mo3": {"Vzz_1e21_V_per_m2": -5.52, "asymmetry": 0.4, "Vzz_axis": "at 29° to its shortest bond (to P)", "isotope": "95Mo", "quadrupole_coupling_size_MHz": 2.93, "highest_NQR_line_MHz": 0.855}, "P1": {"Vzz_1e21_V_per_m2": -2.37, "asymmetry": 0.08}, "P2": {"Vzz_1e21_V_per_m2": 2.49, "asymmetry": 0.27}}}, "structure": {"cell": {"a": 9.22, "b": 3.109, "c": 9.987}, "sites": [["Mo", "4c", 0.0594, 0.25, 0.1323], ["Mo", "4c", 0.2254, 0.25, 0.7683], ["Mo", "4c", 0.3681, 0.25, 0.0463], ["P", "4c", 0.3169, 0.25, 0.4671], ["P", "4c", 0.4756, 0.25, 0.8246]], "relaxed_in": "r²SCAN", "starting_structure": "a calculated one from the Alexandria database"}, "ground_state": {"method": "r²SCAN", "program": "dft", "energy_above_hull_meV_per_atom": 43, "magnetic_order": "none"}, "notes_on_the_results": {"notes": ["By Löwdin's projections, Mo1's d orbitals hold 5.46 electrons, and dxy + dx²−y² − (dxz + dyz)/2 − dz² is −0.13, with z along the axis of Vzz; Mo2's d orbitals hold 5.37 electrons, and dxy + dx²−y² − (dxz + dyz)/2 − dz² is −0.09, with z along the axis of Vzz; Mo3's d orbitals hold 5.48 electrons, and dxy + dx²−y² − (dxz + dyz)/2 − dz² is −0.11, with z along the axis of Vzz. These counts move charge from anions to cations, so they compare only between sites with like neighbours, and to about 0.03 electron. A positive imbalance makes Vzz more positive, but uneven p orbitals, which aren't counted, often outweigh it.", "At P1 and P2, a coarser mesh of k-points may change the gradient by up to a quarter, or by 0.04 × 10²¹ V/m² where it is small."]}, "run_times": {"this_property": ["r²SCAN single point with electric field gradients, 2 runs (20 atoms): 13 s (312 k-points) and 35 s (680 k-points) on 16 vCPUs (AMD EPYC).", "r²SCAN single point (20 atoms, 312 k-points): 22 s on 16 vCPUs (AMD EPYC).", "Together these used 19 vCPU-minutes."]}}